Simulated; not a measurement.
{"formula": "Pb2ZrTiO6", "space_group": "P4mm", "property": "relaxed structure and formation energy", "method": {"name": "r²SCAN", "program": "dft", "known_error": "On oxides and halides in our tests, it missed measured formation enthalpies by 0.07 eV per atom and volumes by 1% on average. Its competing phases and elements may have used one too. Put on one zero, their energies agreed within 0.13 meV per atom in nine of ten, but about one magnetic run in fifty ended in another state."}, "notes": ["A learned potential took the relaxation's first steps, and DFT finished it. No distortion of lower symmetry was looked for, except any that an order of spins or orbitals brings, so the crystal may be unstable against one.", "The values with spin–orbit coupling rest on a further run, with no atom moved. All the others leave it out. In our tests on four compounds of Pb, formation energies lay 0.12 eV per atom below measured enthalpies on average without the coupling, and 0.03 below with it.", "The hull is built from a list of measured and predicted phases of these elements, in the same method. Most of those were relaxed by a learned potential and then loosely by DFT, which in a few left the potential's cell as it was.", "In our tests the cohesive energies of 22 transition metals missed by 0.4 eV per atom on average, and a compound carries its elements' errors in proportion.", "Without spin–orbit coupling, which lowers free atoms of Tl, Pb, Bi and Po, the cohesive energy is too high.", "A label such as O1 counts that element's sites, in the structure's order.", "The formation energy is relative to fcc Pb, ω-Zr (lower in r²SCAN than its usual form), ω-Ti (lower in r²SCAN than its usual form) and O₂ molecules.", "The relaxed crystal is itself among the listed phases, one from the Materials Project.", "The gap in r²SCAN is typically 20 to 30% too narrow, by our tests.", "With spin–orbit coupling a gap in r²SCAN is usually too narrow, so it needn't be nearer the real one than the gap without."], "structure": {"cell": {"a": 5.646, "c": 4.324}, "sites": [["Pb", "2c", 0.5, 0, 0], ["Zr", "1a", 0, 0, 0.4384], ["Ti", "1b", 0.5, 0.5, 0.4486], ["O", "1a", 0, 0, 0.8948], ["O", "1b", 0.5, 0.5, 0.8516], ["O", "4d", 0.2584, 0.2584, 0.3537]], "relaxed_in": "r²SCAN", "before_relaxation": {"source": "a calculated one from the Materials Project", "space_group": "P4mm", "cell": {"a": 5.693, "c": 4.43}, "sites": [["Pb", "2c", 0.5, 0, 0], ["Zr", "1a", 0, 0, 0.4381], ["Ti", "1b", 0.5, 0.5, 0.447], ["O", "1a", 0, 0, 0.8866], ["O", "1b", 0.5, 0.5, 0.8426], ["O", "4d", 0.2587, 0.2587, 0.3482]]}}, "values": {"formation_energy_eV_per_atom": -2.623, "energy_above_hull_meV_per_atom": 21, "cohesive_energy_eV_per_atom": 5.93, "band_gap_eV": 2.8, "gap_is_direct": false, "least_direct_gap_eV": 3.38, "density_g_per_cm3": 7.82, "volume_Å3_per_atom": 13.79, "magnetic_order": "none", "formation_energy_with_spin_orbit_eV_per_atom": -2.559, "band_gap_with_spin_orbit_eV": 2.62, "least_direct_gap_with_spin_orbit_eV": 3.07, "dimensions_of_bonding": 3, "is_polar": true, "nearest_neighbours_Å": {"Ti–O": 1.74, "Zr–O": 1.97, "Pb–O": 2.52}, "neighbours": {"Pb": "8 O (4 at 2.52, 2 at 2.86 and 2 at 2.90 Å) [4 more O at 3.44 Å]", "Zr": "6 O (1 at 1.97, 4 at 2.10 and 1 at 2.35 Å) [ZrO₆ octahedron, uneven bonds, angles 80 to 100°]", "Ti": "5 O (1 at 1.74 and 4 at 1.97 Å) [TiO₅ square pyramid; 1 more O at 2.58 Å]", "O1": "2 Zr at 1.97 and 2.35 Å (180° apart) and 4 Pb at 2.86 Å", "O2": "1 Ti at 1.74 Å and 4 Pb at 2.90 Å", "O3": "1 Ti at 1.97 Å, 1 Zr at 2.10 Å (Ti–O–Zr 158°) and 2 Pb at 2.52 Å"}, "shortest_distances_of_other_pairs_Å": {"Pb–Zr": 3.4, "Pb–Ti": 3.43, "Pb–Pb": 3.99, "Zr–Ti": 3.99}, "lowest_mixture_of_other_formulas": [{"formula": "PbTiO3", "space_group": "P4mm", "share_of_atoms": 0.5, "formation_energy_eV_per_atom": -2.544, "structure_is_from": "the Materials Project"}, {"formula": "ZrO2", "space_group": "P2_1/c", "share_of_atoms": 0.3, "formation_energy_eV_per_atom": -3.742, "structure_is_from": "the Materials Project"}, {"formula": "PbO", "space_group": "P4/nmm", "share_of_atoms": 0.2, "formation_energy_eV_per_atom": -1.248, "structure_is_from": "the Materials Project"}], "energy_above_that_mixture_meV_per_atom": 21}, "notes_on_the_results": {"notes": ["Through its 8 O, Pb shares faces with 4 Pb and 2 Zr, edges with 2 Ti, and corners with 4 Pb, 2 Zr and 2 Ti. Through its 6 O, Zr shares faces with 4 Pb, and corners with 4 Pb, 2 Zr (Zr–O–Zr 180°) and 4 Ti. Through its 5 O, Ti shares edges with 4 Pb, and corners with 4 Pb and 4 Zr.", "Another structure of this formula, one from the Materials Project in space group Cm, lies 8 meV per atom above the crystal.", "No moments survive from a start with parallel spins.", "The band gap is indirect, from M to Z. The least direct gap lies at M."]}, "run_times": {"relaxation_and_ground_state": ["The learned potential PET-MAD, first guess at the structure, which DFT may not use (10 atoms): 14 s on 4 vCPUs (AMD EPYC).", "r²SCAN single point, 3 runs (10 atoms): from 3 s (48 k-points) to 13 s (300 k-points) on 4 vCPUs, summing to 27 s.", "r²SCAN relaxation (10 atoms, 72 k-points, 5 steps): 8 s on 4 vCPUs (AMD EPYC 9R45).", "r²SCAN single point with band energies, 3 runs (10 atoms, 72 k-points): from 8 s (bands at 25 k-points) to 28 s (bands at 62 k-points) on 4 vCPUs (Intel Xeon), summing to 44 s.", "r²SCAN+SOC single point with band energies, 2 runs (10 atoms, 48 k-points): 9 s (bands at 11 k-points) and 81 s (with a search for the band edges over many further k-points) on 4 vCPUs.", "Together these used 12 vCPU-minutes."]}}